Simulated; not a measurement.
{"subject": "Segregation of H as an interstitial to the coincidence interface of Si-terminated CoSi2(111) with Ru(0001)", "series": ["Guests as interstitials at the coincidence interface of Si-terminated CoSi2(111) with Ru(0001), in which the guest changes", "H as an interstitial at the interfaces of CoSi2 (fluorite), in which the other material or the faces that meet changes"], "method": "Plane-wave PAW r²SCAN, at a cutoff of 510 eV, with no spin–orbit coupling, zero-point energy or entropy. The periodic cell has 157 sites and one guest for every 0.86 nm² of the interface, 9.9 Å from its images. Its size is fixed, and its second interface, whose atoms are held, is 15.3 Å away across the CoSi2. The learned potential PET-MAD proposed forms at the interface from 66 starts. r²SCAN relaxed 7 of those forms, mostly the likeliest to be lowest. The perfect crystal, in a cell of 96 sites, was searched likewise. Throughout, the perfect crystal included, the guest is an added atom. It may prefer another sort of site, which isn't compared here. A guest beside a vacancy wasn't tried, and a large one may lie lower there. Nor was it tried on the sites of the Ru or inside that, where it may lie lower. Relaxations ran to 0.015 eV/Å, looser than the program's default, on 4 k-points with a Gaussian smearing of 0.25 eV. Each energy is a single point on 27 k-points, at a smearing of 0.15 eV, with a search for lower electronic states, extrapolated to no smearing. In those the program solves a few k-points and interpolates to the rest, which isn't its default, and the search's trials take a coarser mesh. The other cells' meshes are about as dense. The other methods are such single points on r²SCAN's lowest structures, scaled to their own volume of CoSi2: PBEsol (480 eV, lengths × 0.9993) and RPBE (480 eV, lengths × 1.0144). Neighbours are an element's atoms up to 1.25 times as far as its nearest. A segregation energy is a form's energy less that of the guest's lowest form in the perfect crystal, so a negative one means that the interface binds it. Whether the guest would dissolve or precipitate isn't tested.", "known_errors": "In our tests on 6 cases at interfaces, twice the area moved the lowest segregation energy by 0.04 eV on average (8% of the mean size, and at most 0.11 eV), and the change in the work of separation by 0.07 eV on average (8% of the mean size, and at most 0.18 eV). Harder searches on other potentials found a form over 0.05 eV lower, in the bulk or at the interface, in none of 20 random cases, and on the faces in 4 of 20. None of those tests had a compound wire or SiO2. An added guest in a conducting compound has many forms. ", "lab_check": "Too few measurements could be compared to pass or fail our segregation energies at interfaces. Against the only one, a loosely measured enthalpy at Al's interface with Al₂O₃, r²SCAN bound the guest too weakly, by 57% of the measured size.", "clean_interface": {"method": "r²SCAN", "surface_cells_of_wire_and_partner": [7, 13], "angle_between_their_shortest_lattice_vectors_deg": 5.2, "wire_strain_percent": 0, "partner_principal_strains_percent": [2.0, 2.0], "wire_thickness_A": 15.3, "partner_thickness_A": 8.5, "wire_atoms_in_a_full_layer": 21, "wire_atoms_added_at_the_interface": 0, "wires_outer_layers": [{"atoms": 21, "spacing_from_the_partners_first_layer_A": 2.6}], "pairs_across_the_interface": {"Co-Ru": {"shortest_A": 2.7, "within_3.26_A": {"pairs_per_nm2": 17.5, "mean_A": 2.77}}, "Si-Ru": {"shortest_A": 2.28, "within_3.08_A": {"pairs_per_nm2": 29.2, "mean_A": 2.61}}}, "a_layer_of_the_wire": "It has 3 planes, over which its values are means. The outermost plane is 1.89 Å from the partner's first layer.", "work_of_separation_J_m2": 3.85, "work_of_parting_one_layer_within_the_wire_J_m2": 3.13, "found_by": "learned potentials' searches over translations and the number of the wire's formula units, with the lowest forms relaxed in r²SCAN. The orientation and termination were chosen, and the interface was kept sharp."}, "doubts": ["Some of these results are doubtful; see the notes after them."], "in_the_perfect_crystal": [{"form": "interstitial", "r²SCAN": {"nearest_site_of_the_clean_cell_A": 1.56, "guest_to_neighbours_A": {"Co": [1.45], "Si": [1.99, 1.99, 2.0, 2.0]}, "guest_Voronoi_volume_A3": 8.6, "largest_move_of_the_host_A": 0.11, "guest_Bader_charge_e": -0.3}}], "at_the_interface": [{"form": "interstitial, 1.7 Å from the plane, towards the Ru", "such_places_per_nm2": 3.5, "r²SCAN": {"nearest_site_of_the_clean_cell_A": 1.79, "guest_to_neighbours_A": {"Ru": [1.86, 1.86, 1.9, 2.03, 2.11, 2.15]}, "guest_Voronoi_volume_A3": 7.9, "largest_move_of_the_host_A": 0.08, "guest_Bader_charge_e": -0.22, "segregation_energy_eV": -0.9}}, {"form": "interstitial, 0.4 Å from the plane, towards the Ru", "such_places_per_nm2": 3.5, "r²SCAN": {"nearest_site_of_the_clean_cell_A": 1.69, "guest_to_neighbours_A": {"Ru": [1.76, 1.77, 1.78], "Si": [2.16, 2.59]}, "guest_Voronoi_volume_A3": 9.0, "largest_move_of_the_host_A": 0.09, "guest_Bader_charge_e": -0.24, "segregation_energy_eV": -0.8}}, {"form": "interstitial, 1.7 Å from the plane, towards the Ru", "such_places_per_nm2": 3.5, "r²SCAN": {"nearest_site_of_the_clean_cell_A": 1.88, "guest_to_neighbours_A": {"Ru": [1.91, 1.95, 1.96, 2.0, 2.01, 2.27]}, "guest_Voronoi_volume_A3": 8.2, "largest_move_of_the_host_A": 0.06, "guest_Bader_charge_e": -0.21, "segregation_energy_eV": -0.76}}, {"form": "interstitial, 0.3 Å from the plane, towards the Ru", "such_places_per_nm2": 3.5, "r²SCAN": {"nearest_site_of_the_clean_cell_A": 1.73, "guest_to_neighbours_A": {"Ru": [1.78, 1.81, 1.82], "Co": [2.26], "Si": [2.41, 2.56, 2.75]}, "guest_Voronoi_volume_A3": 9.0, "largest_move_of_the_host_A": 0.09, "guest_Bader_charge_e": -0.19, "segregation_energy_eV": -0.72}}, {"form": "interstitial, 0.2 Å from the plane, towards the Ru", "such_places_per_nm2": 1.17, "r²SCAN": {"nearest_site_of_the_clean_cell_A": 1.49, "guest_to_neighbours_A": {"Co": [1.64], "Ru": [1.81, 1.81, 1.81]}, "guest_Voronoi_volume_A3": 8.8, "largest_move_of_the_host_A": 0.15, "guest_Bader_charge_e": -0.29, "segregation_energy_eV": -0.7}}, {"form": "interstitial, 1.3 Å from the plane, towards the Ru", "such_places_per_nm2": 1.17, "r²SCAN": {"nearest_site_of_the_clean_cell_A": 1.7, "guest_to_neighbours_A": {"Ru": [1.78, 1.83, 1.83, 1.83], "Si": [2.26]}, "guest_Voronoi_volume_A3": 8.5, "largest_move_of_the_host_A": 0.12, "guest_Bader_charge_e": -0.26, "segregation_energy_eV": -0.64}}], "lowest_form": {"segregation_energy_eV": {"r²SCAN": -0.9, "PBEsol": -0.89, "RPBE": -0.85}, "agreement": "The methods agree on the sign. In r²SCAN, PBEsol and RPBE the interface binds the guest. They span 0.05 eV, or 6% of the largest."}, "cohesion": {"method": "The cell is parted between its two materials by 13 Å of vacuum, with a dipole correction, and relaxed. The change in the work of separation is the guest's energy on the faces less that in its lowest form at the interface (Rice and Wang's measure), so a positive one strengthens it and a negative one embrittles it. This is ideal brittle parting, with no plasticity, and it matters only as far as the guest gathers there. r²SCAN relaxed 5 of the potential's forms on the faces. The two materials stay joined at the cell's second interface.", "lab_check": "This sort missed its lab check, of the sign of a guest's effect on adhesion. With the guest in the lowest form that counted on either face, r²SCAN (in some cases r²SCAN+rVV10) had the right sign in 12 of 13 cases where it lowers a measured adhesion, and in 6 of 11 where it raises one (3 of 11 before we found values on oxides' faces unsound, and stopped counting them). With the guest kept on the wire's face those were 9 of 13 and 9 of 11. Most of the measurements are loose, and a bare face can be far more reactive than a real one.", "with_the_guest_on_the_face_of_the_wire": {"form": "added, 0.9 Å beyond the outermost plane of the face of CoSi2", "r²SCAN": {"guest_to_neighbours_A": {"Co": [1.59], "Si": [1.72]}, "largest_move_of_the_host_A": 0.11, "guest_Bader_charge_e": -0.45, "change_in_work_function_eV": -0.09, "segregation_energy_eV": -1.44}, "change_in_work_of_separation_eV_per_guest": {"r²SCAN": -0.54, "PBEsol": -0.39, "RPBE": -0.42}, "at_this_coverage": {"r²SCAN": {"J_m2": -0.1, "percent_of_the_clean_work": -2.6}}, "agreement": "The methods agree on the sign. In r²SCAN, PBEsol and RPBE it lowers the work of this parting, which isn't the easiest. They span 0.15 eV, or 28% of the largest."}, "with_the_guest_on_the_face_of_the_other_material": {"form": "added, 1.0 Å beyond the outermost plane of the face of Ru", "r²SCAN": {"guest_to_neighbours_A": {"Ru": [1.89, 1.9, 1.9]}, "largest_move_of_the_host_A": 0.02, "guest_Bader_charge_e": -0.3, "change_in_work_function_eV": 0.04, "segregation_energy_eV": -1.61}, "change_in_work_of_separation_eV_per_guest": {"r²SCAN": -0.71, "PBEsol": -0.63, "RPBE": -0.64}, "at_this_coverage": {"r²SCAN": {"J_m2": -0.13, "percent_of_the_clean_work": -3.5}}, "agreement": "The methods agree on the sign. In r²SCAN, PBEsol and RPBE it lowers the work of separation of the interface. They span 0.08 eV, or 11% of the largest."}, "notes_on_the_results": {"doubts": ["The clean CoSi2 parts more easily within itself, so this isn't where the joint would break, and its own atoms may also gain by staying on the other face."]}}, "structure": {"about": "The lowest form at the interface, relaxed in r²SCAN, in Å, from the guest outwards. The interface is normal to z.", "cell": [[9.396, 3.255, 0.0], [-7.517, 6.51, 0.0], [5.638, -1.085, 23.791]], "atoms": "H 0.00 0.00 0.00; Ru 0.00 1.65 -0.85; Ru -1.26 -1.07 -0.86; Ru 1.58 -0.79 -0.72; Ru -1.40 0.65 1.32; Ru 0.19 -1.59 1.38; Ru 1.41 0.89 1.36; Si -1.37 0.65 -2.62; Ru -2.90 1.34 -0.82; Ru 0.35 -3.31 -0.56; Ru -0.24 3.09 1.38; Ru 2.78 1.84 -0.67; Ru -2.54 -1.88 1.36; Si 2.17 0.65 -2.60; Ru 3.01 -1.32 1.39; Si 0.46 -2.38 -2.63; Ru -0.10 1.51 3.48; Ru -1.25 -0.90 3.48; Ru 1.52 -0.69 3.51; Co 0.45 1.73 -3.52; Co -1.33 -1.47 -3.53; Ru -1.61 3.85 -0.70; Ru -4.03 -1.17 -0.70; Ru 3.06 -2.90 -0.65; Si 0.57 -0.43 -4.22; Co 2.49 -1.56 -3.11; Ru -4.05 0.39 1.37; Ru 1.18 4.09 -0.55; Ru -2.40 -3.55 -0.65; Ru -2.95 2.89 1.35; Ru 2.56 3.33 1.46; Ru -0.99 -4.12 1.46; Ru 1.84 -3.82 1.46; Ru 4.27 -0.45 -1.29; Ru 4.14 1.09 1.38; Si 0.34 3.75 -2.64; Ru -2.76 1.30 3.48; Ru 0.34 -3.15 3.40; Si -3.11 -2.42 -2.60; Ru 2.71 1.75 3.49; Co -3.22 1.67 -3.51; Si -1.40 2.86 -4.21; Si -3.27 -0.49 -4.21; Ru 1.06 4.01 3.40; Ru -3.97 -1.20 3.51; Si 2.40 2.84 -4.06; Ru 3.14 -2.90 3.49; Si -3.14 3.71 -2.61; Ru 4.27 -0.45 3.56; Si -4.92 0.57 -2.64; Si -1.34 -3.71 -4.06; Ru 0.14 -1.65 5.52; Ru -5.63 1.12 -0.55; Ru 1.37 0.95 5.56; Si 4.27 -0.44 -4.07; Ru 5.66 -1.11 1.39; Si 0.51 1.73 -5.74; Si -1.36 -1.53 -5.75; Si 2.41 -1.54 -5.54; Co -5.20 -1.60 -3.10; Ru -1.37 0.64 6.13; Ru -0.14 3.08 5.52; Ru -2.47 -1.89 5.56; Co 0.56 -0.47 -6.46; Ru 2.91 -1.41 5.67; Ru -5.50 1.05 3.40; Si -3.25 1.72 -5.74; Ru -4.10 0.47 5.52; Ru 1.72 -3.90 5.41; Ru 2.55 3.49 5.41; Co 6.13 -1.42 -3.10; Ru 4.12 1.21 5.67; Si -5.15 2.80 -4.06; Co -1.37 2.86 -6.45; Co -3.29 -0.47 -6.45; Ru 5.85 -2.71 3.51; Si -1.37 0.64 -7.19; Co -1.35 -3.74 -6.35; Si 0.73 -0.46 7.46; Si 2.43 0.67 -7.16; Co 4.27 -0.44 -6.33; Si 0.50 -2.64 -7.19; Si -5.15 -1.54 -5.54; Ru 6.95 -0.20 3.49; Co -7.00 1.73 -2.94; Ru 4.51 -3.66 5.56; Co 0.41 1.75 7.95; Si -1.47 3.00 7.46; Ru 5.78 -1.15 5.67; Co -1.29 -1.46 7.95; Si 0.54 3.90 -7.19; Si -3.36 -0.63 7.46; Si 2.43 2.58 7.49; Si -3.24 -2.65 -7.16; Si 6.15 -1.50 -5.54; Si 4.27 -0.45 7.48; Co -5.17 2.82 -6.35; Si 2.56 -3.56 7.49; Co -3.22 1.62 7.95; Si 0.51 -0.46 -8.74; Si -3.28 3.92 -7.16; Co 2.45 -1.54 8.36; Si -5.14 0.67 -7.19; Si -1.37 0.64 8.93; Si -7.00 1.73 -5.50; Co 0.51 -4.79 7.79; Si -1.36 2.82 -8.74; Si 0.51 -2.65 8.91; Si -3.26 -0.45 -8.74; Si 2.34 0.63 9.06; Co -6.97 -0.41 -6.35; Co 4.24 1.67 8.36; Si -1.37 -3.71 -8.68; Co -1.37 0.64 -9.47; Si 4.27 -0.44 -8.66; Co 2.40 0.64 -9.45; Co 0.51 -2.63 -9.49; Ru 8.54 -0.93 5.41; Si -5.15 0.65 8.91; Co -3.26 -2.62 -9.45; Si 0.52 1.73 -10.20; Si 4.30 -2.66 9.06; Si -1.37 -1.54 -10.21; Co 6.12 -1.48 8.36; Si -5.13 2.81 -8.68; Si 0.49 1.74 10.40; Si -1.35 -1.52 10.40; Si 2.39 -1.53 -10.26; Co -3.25 3.91 -9.45; Co -5.14 0.64 -9.49; Si 7.81 -0.38 7.49; Si -3.25 1.74 -10.20; Si 2.39 -1.53 10.59; Si 6.17 0.68 9.06; Si -3.25 1.70 10.40; Si -7.00 -0.44 -8.68; Co -1.37 0.64 11.19; Si -1.37 4.99 -10.26; Co 0.48 -2.65 11.20; Si 4.27 1.72 10.59; Co 2.35 0.66 11.30; Si -5.13 -1.53 -10.26; Si -1.37 0.64 -11.75; Si 2.40 0.61 -11.75; Si 0.55 -2.63 -11.78; Si 8.06 -2.61 8.91; Si 6.15 -1.53 10.59; Co -5.14 0.68 11.20; Co 4.27 -2.67 11.30; Si -3.28 -2.62 -11.75; Si -7.01 1.73 -10.28; Si -3.23 3.92 -11.75; Si -5.16 0.61 -11.78; Co 6.19 0.66 11.30; Co -8.88 0.65 -9.49; Co 8.07 -2.63 11.20; Si 9.91 -1.53 10.35; Si -8.89 0.68 -11.78"}, "notes_on_the_results": {"doubts": ["In its lowest form at the interface the guest has slipped into or just under the first layer of the Ru, and deeper places there may be lower still."]}, "run_times": ["relaxations with the learned potential PET-MAD, which propose the guest's sites, 3 runs (96 to 157 atoms): 178 to 377 s each on 16 vCPUs (AMD EPYC).", "r²SCAN relaxation, 11 runs (96 to 158 atoms): 70 to 548 s each on 8 vCPUs (AMD EPYC, Intel Xeon).", "r²SCAN single point, with a search for lower electronic states, in the DFT code, 2 runs (96 to 97 atoms): 477 to 479 s each on 8 vCPUs (AMD EPYC).", "PBEsol stresses of the perfect crystal, for its lattice, in the DFT code (3 atoms): 6 s on 16 vCPUs (AMD EPYC).", "PBEsol single point, with a search for lower electronic states, in the DFT code, 2 runs (96 to 97 atoms): 230 to 275 s each on 8 vCPUs (AMD EPYC).", "RPBE stresses of the perfect crystal, for its lattice, in the DFT code (3 atoms): 6 s on 16 vCPUs (AMD EPYC).", "RPBE single point, with a search for lower electronic states, in the DFT code, 2 runs (96 to 97 atoms): 225 to 246 s each on 8 vCPUs (AMD EPYC).", "r²SCAN single point, with a search for lower electronic states, in the DFT code, 2 runs (157 atoms): 1,094 to 1,864 s each on 16 vCPUs (AMD EPYC).", "r²SCAN single point, with a search for lower electronic states, in the DFT code, 10 runs (158 atoms): 53 to 78 s each on one H200.", "PBEsol single point, with a search for lower electronic states, in the DFT code, 6 runs (157 to 158 atoms): 28 to 39 s each on one H200.", "RPBE single point, with a search for lower electronic states, in the DFT code, 6 runs (157 to 158 atoms): 29 to 34 s each on one H200.", "r²SCAN relaxation, 7 runs (157 to 158 atoms): 13 to 18 s each on one H200."]}